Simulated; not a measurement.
{"formula": "Ti2V3Al3", "space_group": "Pmmm", "property": "plasma frequency and Fermi velocity", "method": {"name": "r²SCAN", "program": "The DFT code and BoltzTraP2 26.3.1", "known_error": "In our tests on 28 metals, its plasma frequencies missed the measured ones by 13% in the median and were mostly too high, most of all in the magnets Fe and FeSn, at 1.7 and 2.6 times the measured."}, "notes": ["BoltzTraP2 interpolated the bands from 1027 irreducible k-points. The sums over the Fermi surface are at 300 K, without spin–orbit coupling. The plasma frequency is Drude's, unscreened. All electrons are taken to have one mean free path λ, which isn't calculated. Correlations that make electrons heavier are left out.", "These are the figures of the magnetic order that is given, and can change much with that order.", "The remaining notes are on the crystal's structure and ground state.", "r²SCAN can give a metal moments that are too large, or that the real one lacks, and can choose the wrong order."], "values": {"plasma_frequency_eV": 2.01, "rms_fermi_velocity_1e5_m_per_s": 2.36, "resistivity_times_mean_free_path_1e-16_ohm_m2": 30.2, "lowest_plasma_frequency_eV": 1.56, "highest_plasma_frequency_eV": 2.22, "resistivity_times_mean_free_path_along_best_axis_1e-16_ohm_m2": 24.7, "resistivity_times_mean_free_path_along_worst_axis_1e-16_ohm_m2": 49.2}, "structure": {"cell": {"a": 3.622, "b": 4.019, "c": 8.258}, "sites": [["Ti", "2q", 0, 0, 0.2467], ["V", "1e", 0, 0.5, 0], ["V", "2t", 0.5, 0.5, 0.2422], ["Al", "1b", 0.5, 0, 0], ["Al", "1d", 0.5, 0, 0.5], ["Al", "1g", 0, 0.5, 0.5]], "relaxed_in": "r²SCAN", "starting_structure": "a calculated one from the Alexandria database"}, "ground_state": {"method": "r²SCAN", "program": "dft", "energy_above_hull_meV_per_atom": 85, "magnetic_order": "antiferromagnetic"}, "notes_on_the_results": {"notes": ["The plasma frequency is 2.22 eV along b, 2.19 along a and 1.56 along c, with a root mean square of 2.01. On their own k-mesh, these sums have 0.42 states per eV and atom at the Fermi level.", "The resistivity times λ is 24.7 × 10⁻¹⁶ Ω m² along b, 25.9 along a and 49.2 along c, with a harmonic mean of 30.2."]}, "run_times": {"this_property": ["r²SCAN single point with band energies, 8 runs (16 atoms, 400 k-points, spin-polarised): from 48 s (bands at 64 k-points) to 1.9 min (bands at 320 k-points) on 16 vCPUs (AMD EPYC), summing to 11 min.", "BoltzTraP2, band interpolation and Boltzmann transport, 4 runs (16 atoms, 20 bands): from 5 s (64 irreducible k-points) to 12 s (1,027 irreducible k-points) on 4 vCPUs (AMD EPYC), summing to 29 s.", "Together these used 3.0 vCPU-hours."]}}